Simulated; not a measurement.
{"formula": "Zr5MnRu4", "space_group": "P4/mmm", "property": "relaxed structure and formation energy", "method": {"name": "r²SCAN", "program": "dft", "known_error": "On magnetic metals in our tests, it missed measured formation enthalpies by 0.08 eV per atom and volumes by 2% on average. Its competing phases and elements may have used any of our builds. Put on one zero, their energies agreed within 0.13 meV per atom in nine of ten, but about one magnetic run in fifty ended in another state."}, "notes": ["A learned potential took the relaxation's first steps, and DFT finished it. No distortion of lower symmetry was looked for, except any that an order of spins or orbitals brings, so the crystal may be unstable against one.", "The hull is built from a list of measured and predicted phases of these elements, in the same method. Most of those were relaxed by a learned potential and then loosely by DFT, which in a few left the potential's cell as it was.", "In our tests the cohesive energies of 22 transition metals missed by 0.4 eV per atom on average, and a compound carries its elements' errors in proportion.", "The states at the Fermi level are averaged over about 0.1 eV.", "A label such as Zr1 counts that element's sites, in the structure's order.", "The formation energy is relative to ω-Zr (lower in r²SCAN than its usual form), antiferromagnetic δ-Mn (lower in r²SCAN than its usual form) and hcp Ru.", "Our list of phases has no other structure of this formula, so none was compared.", "r²SCAN can give a metal moments that are too large, or that the real one lacks, and can choose the wrong order."], "caution": "Some of these results are doubtful; see the notes after them.", "values": {"formation_energy_eV_per_atom": -0.57, "energy_above_hull_meV_per_atom": 32, "cohesive_energy_eV_per_atom": 6.26, "band_gap_eV": 0.0, "states_at_fermi_level_per_eV_per_atom": 0.51, "unenhanced_sommerfeld_coefficient_mJ_per_K2_per_mol_of_atoms": 1.2, "density_g_per_cm3": 8.65, "volume_Å3_per_atom": 17.57, "magnetic_order": "ferromagnetic", "kind_of_order_is_decided_in_this_method": false, "net_moment_μB_per_formula_unit": 2.24, "dimensions_of_bonding": 3, "is_polar": false, "nearest_neighbours_Å": {"Zr–Ru": 2.81, "Zr–Mn": 2.9}, "neighbours": {"Zr1": "8 Ru at 2.82 Å and 6 Zr (4 at 3.25 and 2 at 3.28 Å)", "Zr2": "8 Ru (4 at 2.81 and 4 at 2.82 Å) and 6 Zr (4 at 3.25 and 2 at 3.28 Å)", "Zr3": "4 Ru at 2.83 Å, 4 Mn at 2.90 Å and 6 Zr (4 at 3.25, 1 at 3.28 and 1 at 3.55 Å)", "Mn": "8 Zr at 2.90 Å and 4 Mn at 3.25 Å", "Ru1": "8 Zr at 2.82 Å and 6 Ru (4 at 3.25, 1 at 3.26 and 1 at 3.27 Å)", "Ru2": "8 Zr (4 at 2.81 and 4 at 2.83 Å) and 5 Ru (4 at 3.25 and 1 at 3.26 Å)"}, "shortest_distances_of_other_pairs_Å": {"Mn–Ru": 3.43}, "lowest_mixture_of_other_formulas": [{"formula": "ZrRu", "space_group": "Pm-3m", "share_of_atoms": 0.8, "formation_energy_eV_per_atom": -0.72, "structure_is_from": "the Materials Project"}, {"formula": "ZrMn2", "space_group": "P6_3/mmc", "share_of_atoms": 0.15, "formation_energy_eV_per_atom": -0.171, "structure_is_from": "the Materials Project"}, {"formula": "Zr", "share_of_atoms": 0.05}], "energy_above_that_mixture_meV_per_atom": 32}, "structure": {"cell": {"a": 3.246, "c": 16.673}, "sites": [["Zr", "1a", 0, 0, 0], ["Zr", "2g", 0, 0, 0.1969], ["Zr", "2g", 0, 0, 0.3934], ["Mn", "1d", 0.5, 0.5, 0.5], ["Ru", "2h", 0.5, 0.5, 0.0982], ["Ru", "2h", 0.5, 0.5, 0.294]], "relaxed_in": "r²SCAN", "before_relaxation": {"source": "a calculated one from the Alexandria database", "space_group": "P4/mmm", "cell": {"a": 3.258, "c": 16.358}, "sites": [["Zr", "1a", 0, 0, 0], ["Zr", "2g", 0, 0, 0.2027], ["Zr", "2g", 0, 0, 0.4048], ["Mn", "1d", 0.5, 0.5, 0.5], ["Ru", "2h", 0.5, 0.5, 0.1004], ["Ru", "2h", 0.5, 0.5, 0.3004]]}}, "notes_on_the_results": {"notes": ["The magnetic order is undecided, since the lowest states are too close to rank with confidence."]}, "run_times": {"relaxation_and_ground_state": ["The learned potential PET-OMat, first guess at the structure, which DFT may not use (10 atoms): 8 s on 4 vCPUs (Intel Xeon).", "r²SCAN single point, 2 runs (10 atoms, spin-polarised): 19 s (50 k-points) and 43 s (256 k-points, light settings) on 4 vCPUs (AMD EPYC).", "r²SCAN relaxation, 3 runs (10 atoms, spin-polarised): from 18 s (484 k-points, 4 steps) to 35 s (256 k-points, 13 steps) on 16 vCPUs (AMD EPYC), summing to 85 s.", "r²SCAN single point, 3 runs (10 atoms, spin-polarised): from 22 s (256 k-points, light settings) to 34 s (484 k-points) on 4 vCPUs (AMD EPYC), summing to 83 s.", "r²SCAN single point, 10 runs (spin-polarised): from 12 s (20 atoms, 128 k-points, light settings) to 1.9 min (40 atoms, 242 k-points) on 16 vCPUs (AMD EPYC), summing to 6.0 min.", "r²SCAN single point with band energies (10 atoms, 968 k-points, bands at 141 k-points, spin-polarised): 18 s on 16 vCPUs (AMD EPYC).", "Together these used 2.2 vCPU-hours."]}}